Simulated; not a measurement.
{"formula": "Na5I4Cl", "space_group": "I4/mmm", "property": "band gap", "method": {"name": "HSE06, without phonons or spin–orbit coupling, but for the values that name the coupling", "program": "dft"}, "notes": ["The change that spin–orbit coupling makes to the gap is from HSE06 made self-consistent with it."], "structure": {"cell": {"a": 4.446, "c": 31.174}, "sites": [["Na", "2a", 0, 0, 0], ["Na", "4e", 0, 0, 0.2005], ["Na", "4e", 0, 0, 0.4102], ["I", "4e", 0, 0, 0.0971], ["I", "4e", 0, 0, 0.3029], ["Cl", "2b", 0, 0, 0.5]], "relaxed_in": "r²SCAN+rVV10", "starting_structure": "a calculated one from the Alexandria database"}, "values": {"band_gap_eV": 4.78, "gap_type": "direct", "valence_top_at": "Γ", "conduction_bottom_at": "Γ", "least_direct_gap_eV": 4.78, "band_gap_with_spin_orbit_eV": 4.41, "least_direct_gap_with_spin_orbit_eV": 4.41}, "ground_state": {"method": "r²SCAN+rVV10", "program": "dft", "energy_above_hull_meV_per_atom": 29, "band_gap_eV": 4.41, "band_gap_with_spin_orbit_eV": 4.08, "magnetic_order": "none"}, "notes_on_the_results": {"on_the_method": {"known_error": "In our tests on ten ionic halides to which it gave 4 to 6 eV, HSE06 was 1.1 to 2.6 eV narrower than the measured band gap."}}, "run_times": {"this_property": ["HSE06 single point with band energies (10 atoms, 25 k-points, bands at 2 k-points): 21 s on 16 vCPUs (Intel Xeon).", "HSE06 single point (10 atoms, 25 k-points): 8 s on 16 vCPUs (Intel Xeon).", "HSE06+SOC single point (10 atoms, 25 k-points): 76 s on 16 vCPUs (Intel Xeon).", "Together these used 28 vCPU-minutes."]}}